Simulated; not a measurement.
{"formula": "CsCeTe2", "space_group": "P6_3/mmc", "property": "magnetic ground state among collinear orders", "method": {"name": "r²SCAN+rVV10", "program": "dft", "known_error": "On compounds of Ce, Yb and the actinides in our tests, it told rightly whether a magnet has a net moment or is an antiferromagnet in 29 of 41, and gave moments to 30 of 43 that have no magnetic order. Its competing phases and elements may have used any of our builds. Put on one zero, their energies agreed within 0.13 meV per atom in nine of ten, but about one magnetic run in fifty ended in another state."}, "notes": ["The moments are spins alone, and a site's is that within a sphere whose radius is about 0.4 of its atom's shortest bond.", "The values with spin–orbit coupling rest on a further run, with no atom moved and the spins started along c. All the others leave it out. A small change in Ce's spin doesn't show that the coupling matters little.", "Two compounds that might be among its lowest competing phases, Cs₃Ce₁₁Te₁₈ (structure by analogy, space group C2/m, with 32 atoms in its primitive cell) and CsCe₃Te₅ (structure by analogy, space group Pnma, with 36 atoms in its primitive cell), went uncalculated, so the energy above the hull may be too low.", "r²SCAN leaves the 4f electron of trivalent Ce at the Fermi level, which can make an insulator a metal. A partly filled 4f shell has several states in r²SCAN, and a calculation can end in one that is up to 0.1 eV per atom above the lowest.", "The nearest spins form triangles, whose three spins can't all be opposed. So a non-collinear order, which this search leaves out, may be lower.", "The moment on Ce is the spin alone, without the orbital moment, which opposes the spin and is usually larger."], "caution": "Some of these results are doubtful; see the notes after them.", "values": {"magnetic_order": "antiferromagnetic", "kind_of_order_is_decided_in_this_method": true, "net_moment_μB_per_formula_unit": 0.0, "site_moments_μB": {"Ce": [1.05, -1.05]}, "with_spin_orbit": {"sizes_of_spin_moments_μB": {"Ce": 1.04}}, "without_it_on_the_same_k_points": {"sizes_of_spin_moments_μB": {"Ce": 1.05}}, "list_of_orders": [{"order": "spins opposed in 2/3 of the Ce–Ce pairs at 4.66 Å and half at 8.88 Å", "energy_meV_per_magnetic_atom": -285}, {"order": "the ground state's order (spins opposed in 2/3 of the Ce–Ce pairs at 4.66 Å and all at 8.88 Å)", "energy_meV_per_magnetic_atom": -285}, {"order": "spins opposed in 2/3 of the Ce–Ce pairs at 4.66 Å and none at 8.88 Å", "energy_meV_per_magnetic_atom": -285}, {"order": "spins opposed in none of the Ce–Ce pairs at 4.66 Å and all at 8.88 Å", "energy_meV_per_magnetic_atom": -284}, {"order": "parallel spins", "energy_meV_per_magnetic_atom": 0}]}, "structure": {"cell": {"a": 4.682, "c": 17.692}, "sites": [["Cs", "2c", "1/3", "2/3", 0.25], ["Ce", "2a", 0, 0, 0], ["Te", "4f", "1/3", "2/3", 0.5986]], "relaxed_in": "r²SCAN+rVV10", "starting_structure": "a calculated one from the Alexandria database"}, "ground_state": {"method": "r²SCAN+rVV10", "program": "dft", "energy_above_hull_meV_per_atom": 0}, "notes_on_the_results": {"notes": ["By their coarse meshes of k-points, the list's energies can be several meV off.", "Spins are opposed in 2/3 of the Ce–Ce pairs at 4.68 Å. The spins form alternating (102) layers, 3.7 Å apart.", "This is the lowest state found from 11 collinear starts. The list's distances and energies, per Ce, are from rougher runs with fewer k-points, on the structure relaxed from parallel spins. With the two compared states relaxed and with the full k-points, this state lies 1.0 meV per Ce below parallel spins. The list leaves out further states, from 0.0 up. In the list, the state at 0 is a metal.", "The starting structure's symmetry leaves electrons in a partly filled degenerate level, which this order's lower symmetry splits. Parallel spins weren't found with the same distortion, so the small difference between the two may hold more than a coupling of the spins.", "Spin–orbit coupling, which the search of orders leaves out, splits an f shell's levels by itself, so the real crystal may gain nothing by distorting.", "The list's differences are far larger than the final runs', so its states probably have other fillings of the orbitals, and those differences aren't couplings of the spins.", "Beside the open 4f shell of trivalent Ce, the gap in r²SCAN+rVV10 usually opens at the 4f levels, and one of this size was typically a third of HSE06's in our tests."]}}